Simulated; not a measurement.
{"formula": "Cr3Fe", "space_group": "P2/m", "property": "Bader charges", "method": {"name": "r²SCAN, with Bader's analysis of the density", "program": "our DFT code", "known_error": "In our tests on over 100 crystals, our DFT code's and VASP's mean charges of an element differed by 0.01 e in the median, and by about 0.3 e at most, in perchlorates, where our DFT code's match a calculation with all the electrons."}, "notes": ["A Bader charge is not an oxidation state: in a salt it's usually smaller, and in an alloy it also counts how the atoms share the space.", "Our own script averages the atoms' charges, and gives any maximum of the density on a bond between two like atoms of a non-metal or metalloid to those atoms.", "Electrons between the atoms, as in an electride, count as an atom's unless the density has a maximum there.", "The remaining notes are on the crystal's structure and ground state.", "r²SCAN puts the magnetic metals Cr, Fe and Co too low in energy beside many of their compounds, so one that has been made can seem unstable, most of all where that element is among its competing phases.", "r²SCAN can give a metal moments that are too large, or that the real one lacks, and can choose the wrong order."], "caution": "The crystal's structure or ground state is in some doubt; see the notes after the results.", "values": {"mean_charges_e": {"Cr": 0.16, "Fe": -0.49}, "mean_basin_volumes_Å3": {"Cr": 12.0, "Fe": 13.3}}, "structure": {"cell": {"a": 2.507, "b": 4.119, "c": 4.843, "beta": 99.99}, "sites": [["Cr", "1a", 0, 0, 0], ["Cr", "2n", 0.2383, 0.5, 0.7463], ["Fe", "1g", 0.5, 0, 0.5]], "relaxed_in": "r²SCAN", "starting_structure": "a calculated one from the Alexandria database"}, "ground_state": {"method": "r²SCAN", "program": "our DFT code", "energy_above_hull_meV_per_atom": 199, "magnetic_order": "antiferromagnetic"}, "notes_on_the_results": {"notes": ["The remaining notes are on the crystal's structure and ground state.", "Another structure of this formula, one from Alexandria in space group Cmmm, lies 23 meV per atom below the crystal."]}, "run_times": {"this_property": ["Our DFT code, r²SCAN single point with Bader charges (8 atoms, 864 k-points, spin-polarised): 2.5 min on 16 vCPUs (Intel Xeon)."]}}